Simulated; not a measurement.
{"formula": "LaY3P4", "space_group": "Cmmm", "property": "electric field gradients and quadrupole couplings", "method": {"name": "r²SCAN", "program": "dft", "known_error": "In our tests on 74 crystals, 83 quadrupole couplings of various elements lay typically 10% from the measured ones, and within 25% four times in five, though small ones can be far off."}, "notes": ["The gradients are for atoms at rest. Vzz is the tensor's principal value of largest size. A coupling is the size of eQVzz/h, for the isotope's tabulated quadrupole moment Q (Stone, IAEA, INDC(NDS)-0833, 2021). A site's number counts its element's sites in the structure's order."], "values": {"sites": {"La": {"Vzz_1e21_V_per_m2": 0.1, "asymmetry": 0.4, "Vzz_axis": "along c", "isotope": "139La", "quadrupole_coupling_size_MHz": 0.476, "highest_NQR_line_MHz": 0.1}, "Y1": {"Vzz_1e21_V_per_m2": 0.2, "asymmetry": 0.1}, "Y2": {"Vzz_1e21_V_per_m2": -0.26, "asymmetry": 0.06}, "P1": {"Vzz_1e21_V_per_m2": 1.09, "asymmetry": 0.02}, "P2": {"Vzz_1e21_V_per_m2": -1.08, "asymmetry": 0.01}}}, "structure": {"cell": {"a": 8.181, "b": 11.565, "c": 4.09}, "sites": [["La", "2a", 0, 0, 0], ["Y", "2b", 0.5, 0, 0], ["Y", "4f", 0.25, 0.25, 0.5], ["P", "4h", 0.2594, 0, 0.5], ["P", "4i", 0, 0.2545, 0]], "relaxed_in": "r²SCAN", "starting_structure": "a calculated one from the Alexandria database"}, "ground_state": {"method": "r²SCAN", "program": "dft", "energy_above_hull_meV_per_atom": 21, "magnetic_order": "none"}, "notes_on_the_results": {"notes": ["At Y1, Y2, P1 and P2, a coarser mesh of k-points may change the gradient by up to a quarter, or by 0.04 × 10²¹ V/m² where it is small."]}, "run_times": {"this_property": ["r²SCAN single point with electric field gradients, 2 runs (8 atoms): 10 s (960 k-points) and 15 s (2,000 k-points) on 16 vCPUs (AMD EPYC)."]}}